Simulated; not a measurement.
{"formula": "NaCeMoO4", "space_group": "Imma", "property": "band gap", "method": {"name": "HSE06, without phonons or spin–orbit coupling", "program": "dft", "known_error": "In our one test on a magnet of a 4d or 5d metal HSE06's gap was about 2 eV wider than the measured one, and in 44 magnetic insulators of 3d metals it missed by 0.7 eV on average."}, "notes": ["An atomic sphere holds only a third to three quarters of a 4d or 5d ion's spin.", "Coordinates of k are in the reciprocal axes of the conventional cell.", "The remaining notes are on the crystal's structure and ground state.", "The gap in r²SCAN+U may be too narrow, but a U on Mo or W can also open a gap in a crystal that is really a metal.", "r²SCAN+U can choose the wrong magnetic order, or give one to a crystal that really has none."], "caution": "Some of these results are doubtful; see the notes after them.", "structure": {"cell": {"a": 6.386, "b": 7.114, "c": 9.216}, "sites": [["Na", "4e", 0, 0.25, 0.6298], ["Ce", "4a", 0, 0, 0], ["Mo", "4c", 0.25, 0.25, 0.25], ["O", "8h", 0, 0.046, 0.241], ["O", "8i", 0.2197, 0.25, 0.0183]], "relaxed_in": "r²SCAN+U (U = 1 eV on Ce and 2.7 eV on Mo)", "starting_structure": "a calculated one from the Alexandria database"}, "values": {"band_gap_eV": 1.94, "gap_type": "indirect, but nearly direct", "valence_top_at": "zone-boundary point k = (0, 0, 1)", "conduction_bottom_at": "zone-boundary point k = (0.5, 0, 0.5)", "least_direct_gap_eV": 1.96, "least_direct_gap_at": "zone-boundary point k = (0, 0, 1)", "sizes_of_the_largest_moments_within_atomic_spheres_μB": {"Mo": 1.62}}, "ground_state": {"method": "r²SCAN+U", "program": "dft", "energy_above_hull_meV_per_atom": 121, "band_gap_eV": 1.24, "magnetic_order": "antiferromagnetic"}, "notes_on_the_results": {"notes": ["HSE06 can hold up moments and open a false gap in a compound of a 4d or 5d metal that is really a metal, as many ruthenates and molybdates are.", "The remaining notes are on the crystal's structure and ground state.", "A U works against bonds between atoms of Mo or W, and favours moments in their place. In this crystal, atoms of Mo or W have moments, and their polyhedra share edges or faces. Not all such neighbours really bond. But if these do, their moments, their couplings and the gap may be false, and a form with shorter bonds may be more stable. An oxide may also seem much more stable than it is: of 36 with such moments, the U lowered the energy above the hull in 28, and by over 100 meV per atom in 11."]}, "run_times": {"this_property": ["HSE06 single point with band energies (14 atoms, 45 k-points, bands at 6 k-points, spin-polarised): 3.7 min on 16 vCPUs (Intel Xeon)."]}}